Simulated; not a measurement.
{"formula": "Ta2MoAu", "space_group": "P4/mmm", "property": "optical response and colour of a metal", "method": {"name": "r²SCAN", "program": "dft", "known_error": "In our tests on 21 metals, its reflectance near 633 nm missed the measured one by 4 percentage points in the median, but by 19 to 28 in copper, TiN and AuAl₂, and in an earlier test by 38 in VN."}, "notes": ["The spectrum is that of independent particles, without local fields or spin–orbit coupling. The free electrons' damping isn't calculated, but taken as 0.1 eV. The transitions between bands are smeared by 0.1 eV, and their lifetimes, which would smooth peaks and dips, are left out.", "A reflectance is a flat surface's at normal incidence, and the colour is that of its mirror reflection in daylight. They and ε are means over polarisations. The film is free-standing and has that mean ε, and the sunlight is AM1.5G. The sphere is far smaller than the wavelength, and a value for a range is a mean over photon energy.", "r²SCAN puts the filled d bands of Au too high, so any transitions from them begin too low, in a true metal by some tenths of an eV.", "The lowest plasmon is taken as the first energy at which ε₁ rises through zero with an ε₂ under 2, or under 5 if that zero is sharp. The strongest peak of energy loss can lie far higher. Over 8 eV ε₁ often grazes zero, so the plasmon can be many eV wide, and another zero could have counted. Its energy hasn't been tested against measurement."], "values": {"unscreened_plasma_energy_of_free_electrons_eV": 4.82, "polarisation_of_plasmon_and_onset": "none, as they are those of the mean ε", "lowest_plasmon_eV": 14.88, "interband_onset_eV": null, "reflectance_percent": {"450 nm": 51, "550 nm": 53, "633 nm": 50, "650 nm": 50}, "permittivity_at_633_nm": {"ε1": 9.7, "ε2": 22}, "interband_ε2": {"0.5 eV": 51, "0.75 eV": 37, "1 eV": 29, "1.25 eV": 25, "1.5 eV": 19, "2 eV": 21, "3 eV": 22, "5 eV": 15}, "colour_CIELAB": {"L*": 78, "a*": -3, "b*": 1, "C*": 3}, "sunlight_absorbed_by_an_opaque_piece_percent": 44, "daylight_through_a_10_nm_film_percent": 18, "width_of_hyperbolic_range_eV": 0.0, "absorption_of_a_small_sphere_in_water_um2_per_um3": {"400 to 700 nm": 9.8, "700 to 1350 nm": 5.5}, "mean_interband_ε2_from_800_to_2500_nm": 31}, "structure": {"cell": {"a": 3.308, "c": 6.271}, "sites": [["Ta", "2g", 0, 0, 0.2346], ["Mo", "1c", 0.5, 0.5, 0], ["Au", "1d", 0.5, 0.5, 0.5]], "relaxed_in": "r²SCAN", "starting_structure": "a calculated one from the Alexandria database"}, "ground_state": {"method": "r²SCAN", "program": "dft", "energy_above_hull_meV_per_atom": 71, "magnetic_order": "none"}, "notes_on_the_results": {"notes": ["The free electrons' plasma energy is 4.82 eV (4.8 across c and 4.9 along c). The mean ε₁ first rises through zero at 1.38 eV, but with an ε₂ of 20 that is too damped to count as a plasmon. The lowest zero that is sharp, or has little loss, is the plasmon at 14.88 eV.", "Up to 8 eV, the mean ε₂ of the transitions between bands has a local peak of 25 at 2.3 eV. It is already over 1 at 0.3 eV, the lowest energy that is looked at, so no onset is given. A clear window, in which it stays under 1 just above the plasmon, is looked for only where the plasmon lies under 5 eV.", "At 633 nm, depending on the polarisation, it reflects 50% across c and 52% along c, a contrast of 2 points.", "The absorption of a small sphere of it in water has no strong, clear peak between 0.5 and 5 eV, but rises to 35 μm² per μm³ by 5 eV. The sphere's plasmon needs ε₁ near −3.5 and a small ε₂.", "From 3.20 eV to 3.66 eV, ε₁ is negative for one polarisation and positive for another, and that is the widest of several such stretches. But to count as hyperbolic it has to be larger in size than ε₂ in both, and no such range is 0.05 eV wide. Within that stretch it comes nearest at 3.47 eV, where ε is −2.1 + 17i across c and 2.3 + 18i along c."]}, "run_times": {"this_property": ["r²SCAN single point with independent-particle optics (4 atoms, 810 k-points, 405-point k-mesh for the optics, 67 bands, k·p interpolation between the k-points): 22 s on 4 vCPUs (AMD EPYC)."]}}